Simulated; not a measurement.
{"material": "amorphous SiO₂/largely crystalline HfO₂ with an oxide layer of Sc", "family": "dipole layers between amorphous silica and largely crystalline hafnia", "design": {"dopant": "Sc", "codopant": null, "share": 50}, "added_cations_1e14_per_cm2": {"Sc": 7.26}, "method": "Learned potentials made this structure. NEP89 quenched the two films, and PET-MAD relaxed them, and then, with every mass set to 25 u, melted the middle of the stack at 5000 K, held it at 3200 K for 4.5 ps, cooled it to 1400 K in 9 ps and then to 100 K, and relaxed it. r²SCAN at 500 eV (PAW, Γ point, dipole correction) then relaxed it for up to 12 steps, towards 0.12 eV/Å. Atoms tagged 0 stayed where the potentials put them, and those tagged 2 moved as one body. The undoped stacks' and crystalline oxides' values were calculated beforehand in the DFT code, with the same PAW files. A threshold shift is the vacuum step of a blank, which is the same stack with a layer of HfO₂, less this stack's.", "check_against_measurements": "This method missed its check: for six elements, differences between mean shifts were 0.32 V off, where 0.25 was allowed and predicting no change gives 0.44. That supports a large change's direction, and not its size. The other quantities are unchecked. Measured with Sc alone, in other stacks: −0.05 V for a whole film of its oxide, with fixed charge taken out (Adachi et al., ECS Transactions 11(4), 157, 2007).", "limits": "There is no silicon channel, gate metal or fixed charge, and the layer was put at the interface by hand. The potentials have no explicit long-range electrostatics. PET-MAD's energies favour large dipoles more than r²SCAN's do, so it probably exaggerates differences between layers. The slab's free faces can set its gap. The melt's height is fixed by an assumed volume for each oxide, which the added thickness mostly repeats.", "note": "This is one small glass. Its step scatters from glass to glass by 0.6 to 1.2 V, depending on the layer, so only the mean of many is a prediction. A state's shares are as the DFT code divides it among the atoms, and another division would give other shares.", "zero_of_the_shifts": "The blank only adds HfO₂ to HfO₂, which should shift nothing, yet its vacuum step lies 0.26 ± 0.05 V from that of the stack with no layer, for an unknown cause. So the zero of these shifts is unsure by about that much, and those from the blank were mostly more negative than the measured ones. This layer's mean shift is negative from the blank and positive from the stack with no layer, so the calculation doesn't show which way it moves a threshold.", "threshold_shift_of_all_cells_V": {"mean": -0.062, "standard_error": 0.065, "cells": 127, "mean_from_the_stack_with_no_layer": 0.209}, "r2SCAN": {"vacuum_step_hafnia_less_silica_eV": -0.836, "slab_gap_eV": 4.251, "highest_filled_state_shares": {"Si": 0.0, "O": 0.95, "Hf": 0.04, "Sc": 0.0}, "lowest_empty_state_shares": {"Si": 0.01, "O": 0.24, "Hf": 0.05, "Sc": 0.7}, "threshold_shift_V": -0.56, "largest_force_left_eV_per_angstrom": 0.11, "dopants": {"Sc": {"effective_coordination_number": 4.93, "oxygen_bond_angstrom": 2.075, "share_of_its_oxygens_on_Si": 0.53, "share_of_its_oxygens_on_Hf": 0.57}}, "Si_O_Si_bridges": 39, "oxygens_on_one_Si": 18, "O_O_bonds": 0}, "structure_from_the_learned_potentials": {"cell_angstrom": [10.5, 10.5, 29.0], "elements": "Si O O Si O O O O O O O O O O Si O O O O Si O Si O Si O O O Si O O Si O Si Si O O O O O Si O O Si Si Si Si Si O O O O O O Si Si O O O Si Si Si Si O O O O O O Si Si O O O O Hf O O Hf Hf O O Hf O O O O O Hf Hf O O Hf Hf O O Hf O O O O O Hf O O O Hf Hf Hf O O Hf O O O Hf O O O O O O O O Hf O Hf Hf Hf Hf O O O O O O O O Hf Hf Hf Hf O O O Sc O Sc O O O O O Sc Sc O Sc O Sc Sc O O O O Sc", "tags": "10011111001101001000000010101101100110010001010000011001001111001111100122122122222111111222112121112121222112121222112211221121211122121222111111111111111111111111", "positions_angstrom": [[5.846, 5.23, 10.02], [6.033, 1.217, 6.499], [3.886, 8.082, 8.815], [3.884, 3.35, 14.013], [1.204, 1.336, 12.04], [1.751, 5.988, 11.76], [10.034, 0.553, 10.133], [4.848, 5.949, 11.003], [4.447, 2.524, 8.226], [1.002, 2.716, 5.463], [3.61, 2.307, 12.825], [6.714, 10.295, 12.828], [8.086, 0.843, 8.185], [1.369, 7.743, 9.893], [3.244, 1.565, 8.756], [6.092, 9.52, 8.032], [5.38, 3.474, 14.513], [9.304, 9.105, 8.234], [6.905, 5.936, 6.228], [1.547, 9.244, 6.066], [5.449, 5.414, 8.478], [9.769, 4.477, 8.695], [0.288, 3.91, 7.595], [2.596, 6.413, 6.189], [6.848, 7.976, 11.997], [10.462, 9.365, 5.787], [7.864, 9.836, 10.387], [6.982, 0.121, 7.202], [6.358, 6.466, 13.833], [2.859, 3.23, 15.236], [2.14, 1.703, 6.077], [6.293, 3.651, 10.386], [9.051, 5.882, 15.638], [4.805, 9.402, 9.003], [7.857, 9.764, 6.133], [8.901, 3.474, 9.652], [3.446, 4.778, 13.202], [8.753, 5.523, 8.005], [1.642, 5.239, 5.591], [2.804, 1.311, 11.873], [5.622, 3.816, 6.327], [9.032, 7.354, 6.17], [8.516, 5.862, 6.441], [6.681, 9.464, 11.407], [4.952, 2.414, 6.675], [10.244, 0.763, 11.754], [9.152, 8.893, 6.599], [4.192, 6.049, 6.17], [2.104, 0.169, 5.525], [2.278, 7.878, 5.484], [9.487, 4.816, 5.58], [3.004, 1.786, 10.327], [9.965, 9.931, 12.642], [5.515, 5.344, 6.842], [2.284, 7.912, 8.567], [5.311, 9.538, 10.536], [2.138, 6.531, 7.744], [2.01, 1.713, 7.713], [8.869, 10.339, 9.238], [1.784, 5.108, 13.11], [0.617, 6.563, 10.733], [7.837, 4.095, 10.711], [3.814, 0.082, 8.593], [1.738, 9.137, 7.67], [0.126, 5.369, 9.767], [9.185, 1.727, 12.556], [0.707, 3.94, 13.114], [3.324, 10.357, 12.341], [3.046, 9.319, 13.577], [0.465, 4.179, 6.005], [3.65, 2.209, 5.728], [9.448, 6.35, 14.098], [7.298, 10.063, 23.471], [2.05, 3.052, 23.488], [9.315, 8.043, 19.638], [2.05, 10.056, 23.476], [4.493, 6.548, 23.537], [3.745, 8.593, 19.363], [5.922, 3.052, 21.997], [9.737, 3.055, 23.534], [7.297, 3.059, 23.464], [0.677, 10.057, 22.005], [9.739, 6.559, 23.528], [7.434, 5.718, 10.414], [5.156, 8.38, 17.895], [2.409, 8.455, 17.75], [3.35, 3.216, 19.393], [4.235, 1.464, 19.51], [7.685, 4.184, 19.45], [2.05, 6.559, 23.487], [4.494, 3.046, 23.532], [0.679, 3.058, 22.013], [4.043, 4.998, 18.998], [10.107, 9.924, 20.032], [10.063, 4.806, 21.719], [8.863, 8.873, 16.411], [2.086, 8.304, 21.525], [0.281, 8.384, 15.482], [8.486, 8.742, 14.288], [5.568, 10.109, 19.855], [7.334, 8.306, 21.52], [1.468, 4.439, 15.959], [10.061, 8.308, 21.713], [2.462, 5.132, 17.541], [2.089, 4.809, 21.532], [8.592, 8.307, 23.102], [3.342, 1.299, 23.11], [9.287, 1.178, 19.619], [10.237, 8.338, 17.882], [7.336, 4.814, 21.516], [9.236, 1.998, 16.707], [4.493, 10.049, 23.535], [8.175, 6.183, 19.147], [9.739, 10.057, 23.528], [8.589, 1.307, 23.099], [7.333, 1.307, 21.513], [9.664, 0.174, 15.861], [7.939, 3.386, 17.58], [10.062, 1.31, 21.715], [4.806, 1.3, 21.713], [5.102, 1.282, 17.74], [5.99, 3.151, 19.893], [4.811, 4.803, 21.722], [3.342, 8.298, 23.11], [3.031, 6.673, 19.464], [6.568, 6.88, 18.105], [8.589, 4.806, 23.102], [10.445, 8.15, 13.521], [5.924, 10.052, 22.002], [9.15, 3.119, 20.103], [5.652, 5.093, 17.528], [5.601, 6.395, 19.81], [2.086, 1.311, 21.525], [4.81, 8.3, 21.719], [0.303, 6.726, 19.887], [7.299, 6.558, 23.481], [0.032, 1.626, 18.196], [0.68, 6.557, 22.01], [5.928, 6.553, 22.007], [3.345, 4.8, 23.115], [6.277, 10.209, 17.863], [7.749, 8.646, 18.325], [4.397, 8.362, 13.665], [8.208, 4.574, 15.189], [1.318, 6.798, 18.178], [7.988, 6.912, 16.351], [6.428, 8.545, 14.162], [1.666, 5.861, 14.549], [8.002, 0.759, 18.142], [7.962, 2.055, 15.023], [10.339, 5.669, 16.618], [10.49, 3.089, 15.617], [8.366, 0.371, 13.955], [4.666, 6.469, 12.855], [3.008, 10.431, 19.357], [6.616, 3.685, 16.001], [9.902, 7.134, 11.675], [7.988, 6.371, 12.496], [9.385, 3.387, 13.782], [1.838, 8.373, 13.08], [6.862, 9.64, 15.947], [2.673, 9.968, 15.014], [8.304, 4.285, 12.24], [1.443, 9.635, 16.504]]}, "structure_after_r2SCAN": {"cell_angstrom": [10.5, 10.5, 29.0], "elements": "Si O O Si O O O O O O O O O O Si O O O O Si O Si O Si O O O Si O O Si O Si Si O O O O O Si O O Si Si Si Si Si O O O O O O Si Si O O O Si Si Si Si O O O O O O Si Si O O O O Hf O O Hf Hf O O Hf O O O O O Hf Hf O O Hf Hf O O Hf O O O O O Hf O O O Hf Hf Hf O O Hf O O O Hf O O O O O O O O Hf O Hf Hf Hf Hf O O O O O O O O Hf Hf Hf Hf O O O Sc O Sc O O O O O Sc Sc O Sc O Sc Sc O O O O Sc", "tags": "10011111001101001000000010101101100110010001010000011001001111001111100122122122222111111222112121112121222112121222112211221121211122121222111111111111111111111111", "positions_angstrom": [[5.805, 5.164, 10.009], [6.033, 1.217, 6.499], [3.886, 8.082, 8.815], [3.818, 3.095, 13.865], [1.191, 1.312, 12.063], [1.754, 5.869, 11.655], [10.097, 0.54, 10.072], [4.831, 5.851, 11.038], [4.447, 2.524, 8.226], [1.002, 2.716, 5.463], [3.731, 1.868, 12.843], [6.62, 10.237, 12.767], [8.086, 0.843, 8.185], [1.365, 7.735, 9.884], [3.244, 1.565, 8.756], [6.092, 9.52, 8.032], [5.278, 3.486, 14.336], [9.304, 9.105, 8.234], [6.905, 5.936, 6.228], [1.547, 9.244, 6.066], [5.449, 5.414, 8.478], [9.769, 4.477, 8.695], [0.288, 3.91, 7.595], [2.596, 6.413, 6.189], [6.947, 7.953, 11.879], [10.462, 9.365, 5.787], [7.887, 9.904, 10.382], [6.982, 0.121, 7.202], [6.274, 6.372, 13.684], [2.776, 2.989, 15.075], [2.14, 1.703, 6.077], [6.24, 3.57, 10.3], [8.983, 5.78, 15.484], [4.805, 9.402, 9.003], [7.857, 9.764, 6.133], [8.892, 3.436, 9.599], [3.311, 4.367, 12.888], [8.753, 5.523, 8.005], [1.642, 5.239, 5.591], [2.773, 1.115, 11.807], [5.622, 3.816, 6.327], [9.032, 7.354, 6.17], [8.516, 5.862, 6.441], [6.697, 9.438, 11.342], [4.952, 2.414, 6.675], [10.248, 0.727, 11.7], [9.152, 8.893, 6.599], [4.192, 6.049, 6.17], [2.104, 0.169, 5.525], [2.278, 7.878, 5.484], [9.487, 4.816, 5.58], [2.967, 1.754, 10.321], [9.947, 9.878, 12.547], [5.515, 5.344, 6.842], [2.284, 7.912, 8.567], [5.32, 9.527, 10.515], [2.138, 6.531, 7.744], [2.01, 1.713, 7.713], [8.893, 10.352, 9.217], [1.725, 4.909, 12.942], [0.623, 6.527, 10.687], [7.782, 3.999, 10.634], [3.814, 0.082, 8.593], [1.738, 9.137, 7.67], [0.149, 5.33, 9.733], [9.118, 1.648, 12.439], [0.538, 3.869, 12.991], [3.125, 10.069, 12.075], [2.922, 9.099, 13.387], [0.465, 4.179, 6.005], [3.65, 2.209, 5.728], [9.375, 6.242, 13.953], [7.076, 9.931, 23.215], [1.828, 2.92, 23.232], [9.125, 7.898, 19.409], [1.828, 9.924, 23.22], [4.271, 6.417, 23.281], [3.564, 8.384, 19.122], [5.7, 2.92, 21.74], [9.515, 2.924, 23.278], [7.075, 2.927, 23.208], [0.455, 9.925, 21.748], [9.517, 6.427, 23.272], [7.396, 5.633, 10.35], [4.976, 8.231, 17.644], [2.274, 8.198, 17.504], [3.096, 3.02, 19.2], [3.955, 1.258, 19.269], [7.444, 4.099, 19.207], [1.828, 6.427, 23.23], [4.271, 2.915, 23.276], [0.457, 2.926, 21.757], [3.916, 4.769, 18.856], [9.799, 9.81, 19.815], [9.84, 4.675, 21.463], [8.724, 8.782, 16.266], [1.864, 8.172, 21.268], [0.157, 8.22, 15.341], [8.392, 8.666, 14.15], [5.345, 9.982, 19.609], [7.112, 8.174, 21.263], [1.422, 4.247, 15.783], [9.839, 8.176, 21.457], [2.389, 4.919, 17.359], [1.867, 4.677, 21.275], [8.37, 8.175, 22.845], [3.12, 1.167, 22.853], [8.935, 1.051, 19.47], [10.098, 8.219, 17.701], [7.114, 4.682, 21.259], [9.142, 1.86, 16.575], [4.271, 9.917, 23.279], [7.997, 6.068, 18.918], [9.517, 9.925, 23.271], [8.367, 1.175, 22.842], [7.111, 1.176, 21.257], [9.587, 0.054, 15.705], [7.806, 3.22, 17.404], [9.839, 1.178, 21.458], [4.584, 1.168, 21.457], [4.853, 1.122, 17.504], [5.7, 3.117, 19.624], [4.589, 4.671, 21.466], [3.12, 8.167, 22.854], [2.88, 6.467, 19.277], [6.397, 6.758, 17.864], [8.367, 4.675, 22.845], [10.312, 8.06, 13.383], [5.701, 9.921, 21.746], [8.809, 2.989, 19.953], [5.576, 4.921, 17.333], [5.44, 6.285, 19.576], [1.864, 1.18, 21.269], [4.588, 8.169, 21.463], [0.111, 6.57, 19.654], [7.077, 6.426, 23.224], [-0.218, 1.564, 18.161], [0.458, 6.426, 21.754], [5.706, 6.421, 21.751], [3.123, 4.668, 22.859], [6.06, 10.075, 17.616], [7.558, 8.524, 18.12], [4.282, 8.158, 13.492], [8.127, 4.475, 15.06], [1.166, 6.583, 17.971], [7.917, 6.803, 16.182], [6.314, 8.446, 13.978], [1.806, 5.652, 14.393], [7.791, 0.598, 17.873], [7.848, 1.956, 14.879], [10.297, 5.531, 16.417], [10.405, 2.932, 15.482], [8.299, 0.271, 13.828], [4.493, 6.178, 12.909], [2.758, 10.212, 19.089], [6.537, 3.56, 15.836], [9.858, 7.043, 11.569], [7.903, 6.268, 12.387], [9.259, 3.274, 13.688], [1.71, 8.142, 12.956], [6.702, 9.504, 15.739], [2.564, 9.8, 14.8], [8.184, 4.18, 12.173], [1.336, 9.446, 16.311]]}, "run_times": ["melt and quench of 2 cells with the learned potential PET-MAD, 64 runs (164 atoms): 3,988 to 5,623 s each on 4 vCPUs (AMD EPYC).", "r²SCAN relaxation, 127 runs (164 atoms): 100 to 1,087 s each on 16 vCPUs (AMD EPYC, Intel Xeon).", "HSE06 single point, 4 runs (164 atoms): 388 to 533 s each on 16 vCPUs (AMD EPYC)."]}